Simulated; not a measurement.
{"formula": "SrPdTe", "space_group": "P6_3/mmc", "property": "band gap", "method": {"name": "HSE06, without phonons or spin–orbit coupling, but for the values that name the coupling", "program": "dft", "known_error": "In our tests on nine compounds of Pd, Pt or Ir without moments, none an oxide, fluoride or chloride, HSE06 missed the measured gap by 0.3 eV on average, either way."}, "notes": ["The change that spin–orbit coupling makes to the gap is from HSE06 made self-consistent with it."], "caution": "Some of these results are doubtful; see the notes after them.", "structure": {"cell": {"a": 4.63, "c": 8.432}, "sites": [["Sr", "2a", 0, 0, 0], ["Pd", "2c", "1/3", "2/3", 0.25], ["Te", "2d", "1/3", "2/3", 0.75]], "relaxed_in": "r²SCAN+rVV10", "starting_structure": "a calculated one from the Alexandria database"}, "values": {"band_gap_eV": 0.49, "gap_type": "direct", "valence_top_at": "Γ", "conduction_bottom_at": "Γ", "least_direct_gap_eV": 0.49, "band_gap_with_spin_orbit_eV": 0.38, "least_direct_gap_with_spin_orbit_eV": 0.38}, "ground_state": {"method": "r²SCAN+rVV10", "program": "dft", "energy_above_hull_meV_per_atom": 67, "band_gap_eV": 0.11, "band_gap_with_spin_orbit_eV": 0.0, "magnetic_order": "none"}, "notes_on_the_results": {"notes": ["In so narrow a gap the coupling may have inverted the bands, which this calculation doesn't check."]}, "run_times": {"this_property": ["HSE06 single point with band energies, 2 runs (6 atoms, 144 k-points): 12 s (bands at 1 k-point) and 27 s (bands at 3 k-points) on 16 vCPUs (AMD EPYC).", "HSE06 single point (6 atoms, 144 k-points): 13 s on 16 vCPUs (Intel Xeon).", "HSE06+SOC single point (6 atoms, 144 k-points): 85 s on 16 vCPUs (AMD EPYC).", "HSE06+SOC single point with band energies (6 atoms, 144 k-points, bands at 3 k-points): 3.0 min on 16 vCPUs (AMD EPYC).", "Together these used 85 vCPU-minutes."]}}